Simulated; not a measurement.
{"formula": "Ba12Ag6Ga", "space_group": "Im-3", "property": "Bader charges", "method": {"name": "r²SCAN, with Bader's analysis of the density", "program": "our DFT code", "known_error": "In our tests on over 100 crystals, our DFT code's and VASP's mean charges of an element differed by 0.01 e in the median, and by about 0.3 e at most, in perchlorates, where our DFT code's match a calculation with all the electrons."}, "notes": ["A Bader charge is not an oxidation state: in a salt it's usually smaller, and in an alloy it also counts how the atoms share the space.", "Our own script averages the atoms' charges, and gives any maximum of the density on a bond between two like atoms of a non-metal or metalloid to those atoms.", "Electrons between the atoms, as in an electride, count as an atom's unless the density has a maximum there."], "values": {"mean_charges_e": {"Ba": 0.87, "Ag": -1.24, "Ga": -2.16}, "mean_basin_volumes_Å3": {"Ba": 38.7, "Ag": 40.9, "Ga": 64.9}, "electrons_outside_the_atoms_per_formula_unit": 0.83}, "structure": {"cell": {"a": 11.666}, "sites": [["Ba", "24g", 0, 0.1813, 0.294], ["Ag", "12e", 0.1208, 0, 0.5], ["Ga", "2a", 0, 0, 0]], "relaxed_in": "r²SCAN", "starting_structure": "a calculated one from the Alexandria database"}, "ground_state": {"method": "r²SCAN", "program": "our DFT code", "energy_above_hull_meV_per_atom": 44, "magnetic_order": "none"}, "notes_on_the_results": {"notes": ["The density has maxima away from the nuclei, whose 0.83 electrons per formula unit belong to no atom.", "The basins leave out 2% of the cell, where the density is under 0.001 electrons per bohr³ or belongs to no atom."]}, "run_times": {"this_property": ["Our DFT code, r²SCAN single point with Bader charges (19 atoms, 5×5×5 k-mesh): 24 s on 16 vCPUs (Intel Xeon)."]}}